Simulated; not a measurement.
{"formula": "KAgO", "space_group": "I4/mmm", "property": "point defect", "of": {"defect": "Cl on O's site"}, "method": {"name": "r²SCAN supercell at one k-point, searched from several starting structures in PBEsol, relaxed in VASP, given its energies by single points in our DFT code, corrected for its size, and set against HSE06's band edges", "program": "VASP 6.6.1 for the supercells' structures, with our DFT code for their energies, our DFT code for the band edges and the permittivity, and pydefect 0.10.1 for the correction", "known_error": "Twenty donors' levels were 0.15 eV from measured ones on average, but the seven deeper than 0.1 eV were 0.4 off and the worst 1.4; formation energies were 0.5 eV off for Schottky and Frenkel pairs, nearly all in halides, and a like calculation of neutral oxygen vacancies was 0.8 eV off. All those tests but the oxygen vacancies' had VASP's energies for the supercells, and not our DFT code's. The cells weren't relaxed again in our DFT code, which would usually change the energies only slightly."}, "notes": ["Charges from +1 to −1 were calculated, in a supercell of 48 atoms whose images lie 10.9 Å apart. There, at one mean-value k-point, away from Γ, VASP relaxed eleven defect structures with PBEsol, and then, with r²SCAN, the best at each charge that the defect held. A relaxation stops, often at its first step in the second functional, once it is predicted to gain under 4 meV more in the first or 8 meV in the second, and that gain is counted. One that runs out of steps may have up to 50 meV left. The size correction (after Kumagai and Oba) uses a static permittivity of 5.0 to 6.3 by axis.", "The remaining notes are on the crystal's structure and ground state.", "r²SCAN puts Cu's and Ag's filled d levels too high, so such a compound's gap is typically 0.8 to 1.5 eV too narrow, and can close."], "caution": "Some of these results are doubtful; see the notes after them.", "values": {"host_band_gap_eV": 2.94, "stable_charges": null, "transition_levels": [{"charges": "+1/0", "above_valence_band_eV": null, "below_conduction_band_eV": null}], "formation_energy_with_fermi_level_at_valence_band_top_eV": {"+1": 0.9, "0": null}, "formation_energy_with_fermi_level_in_mid_gap_eV": 2.36, "growth_for_these_energies": {"favours_the_defect": "most", "chemical_potentials_from_elements_at_0_K_eV": {"Cl": -2.91, "O": -1.1}, "in_equilibrium_with": ["elemental Ag", "solid KCl from the Materials Project"]}}, "structure": {"cell": {"a": 9.837, "c": 5.447}, "sites": [["K", "8i", 0.3213, 0, 0], ["Ag", "8h", 0.3513, 0.3513, 0], ["O", "8j", 0.2049, 0.5, 0]], "relaxed_in": "r²SCAN", "starting_structure": "a measured one from the Crystallography Open Database"}, "ground_state": {"method": "r²SCAN", "program": "our DFT code", "energy_above_hull_meV_per_atom": 0, "magnetic_order": "none"}, "notes_on_the_results": {"notes": ["Aligned by the mean electrostatic potential, HSE06's valence-band top lies 0.75 eV below r²SCAN's, and its conduction-band bottom 0.31 eV above r²SCAN's, whose gap is 1.88 eV with the supercell's settings. Unless it is said below, a deep level stays put while those edges move, so its depth changes by that edge's shift.", "The formation energies and levels are from single points in our DFT code with r²SCAN, at the same k-point, on the structures that VASP relaxed: the perfect cell's and the defect's at charges of +1, 0 and −1. The elements' energies are our DFT code's too, as the chemical potentials are. The structures, the spins, the orbitals that decide which states count and the trapped electron's binding are VASP's. So are r²SCAN's own gap and band edges above.", "The level (+1/0) isn't settled: at a charge of 0, the search for a trapped electron found only one that has at most a quarter of its orbital on any one atom, and whose depth this method can't give. Such a carrier can still be a small polaron that one atom shares with its neighbours. By r²SCAN or r²SCAN+rVV10, with the self-interaction taken out, most that we examined had over two thirds of their orbital on seven atoms. Whatever that state's energy, the charges +1 and −1 cross 2.44 eV above the valence-band top and 0.50 eV below the conduction-band bottom, so the donor level is at least that deep.", "At a charge of +1, it has 2 Ag at 2.36 Å and 4 K at 2.92 to 2.97 Å, where O had 2 Ag at 2.05 Å and 4 K at 2.67 to 2.74 Å. At a charge of −1, it has 2 Ag at 2.77 to 3.10 Å and 4 K at 2.83 to 3.06 Å, where O had 2 Ag at 2.05 Å and 4 K at 2.67 to 2.74 Å, and lies 0.6 Å off the site, and 2 Ag atoms have moved 1.1 to 1.3 Å off their sites.", "These further numbers aren't settled. A state at a charge of 0 isn't counted, since a carrier might trap itself more deeply. If it is counted, then by r²SCAN's own states, at +1, 0 and −1, (+1/0) lies 0.57 eV below the conduction-band bottom, and (0/−1) lies 0.44 eV below the conduction-band bottom. At a charge of 0 the search for a trapped electron found one that is bound by 0.90 eV, but only 21% of it lies on its leading atom. The distortion that traps the electron costs 0.85 eV, so that its light would peak at 1.19 eV.", "Whether a charge more negative than 0 is stable isn't known, since that turns on an energy that this method can't give.", "These numbers aren't settled, and are only for information. The charges that came out stable are +1 and −1. With the Fermi level at the valence-band top, the formation energy came out at 3.58 eV or less at a charge of 0 and 5.76 eV at −1. A bound isn't a run's energy, but that of the next charge with a weakly bound carrier added. Counted from the valence-band top, the runs put the level (+1/−1) at 2.44 eV.", "Cl₂ and O₂ are taken as no richer than at 1000 K and 1 bar, and all else is at 0 K. The supercell's shape and volume were held, and the strain around this Cl reaches its images, so the formation energies may be too high or too low.", "Only the nearest neighbours are listed, so longer bonds may be left out. HSE06 often makes so wide a gap too narrow, by a few tenths of an eV or, in the widest, by over 2 eV, so levels may lie further from one edge or both than is given, and one just inside the true gap may be missed. The edges' error also passes into the formation energies of charged states, and of those with a shallow or localised carrier."]}, "run_times": {"this_property": ["Our DFT code, r²SCAN single point (12 atoms, 45 k-points): 5 s on 4 vCPUs (Intel Xeon).", "Our DFT code, HSE06 single point with band energies (12 atoms, 45 k-points, bands at 2 k-points): 47 s on 16 vCPUs (Intel Xeon).", "Our DFT code, r²SCAN single point with band energies (12 atoms, 81 k-points, bands at 4 k-points): 7 s on 4 vCPUs (Intel Xeon).", "Our DFT code, r²SCAN DFPT Γ-point phonons, permittivity and Born charges with their ground state (12 atoms, 81 k-points, further k-points of its own for the field's response): 36 s on 16 vCPUs (AMD EPYC).", "pydefect, finite-size charge corrections, 13 runs: 2 to 3 s each on 4 vCPUs (Intel Xeon), summing to 29 s.", "Our DFT code, r²SCAN single point, 4 runs (48 atoms, 1 k-point): from 26 s to 47 s (spin-polarised) on 4 vCPUs (Intel Xeon), summing to 2.1 min.", "Its runs, timed or not, include those on the perfect crystal, and any on an element, but not those behind its hull of competing phases."]}}